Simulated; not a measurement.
{"formula": "AgMn(SeO4)2", "space_group": "C2/m", "property": "electric field gradients and quadrupole couplings", "method": {"name": "r²SCAN", "program": "dft", "known_error": "In our tests on 74 crystals, none a known magnet or with a U, 83 quadrupole couplings lay typically 10% from the measured ones, but small ones can be far off, and in four salts with nearly degenerate d orbitals Fe's Mössbauer splittings were mostly 1.6 to 3 times too large."}, "notes": ["The gradients are for atoms at rest. Vzz is the tensor's principal value of largest size. A coupling is the size of eQVzz/h, for the isotope's tabulated quadrupole moment Q (Stone, IAEA, INDC(NDS)-0833, 2021). A site's number counts its element's sites in the structure's order.", "The gradients are those of the magnetic state, whose order, uneven filling of the orbitals or slight distortion can give a site a gradient or an asymmetry that the structure's symmetry forbids. Where it makes a site's atoms differ, the largest is given. An NQR line leaves out the hyperfine field of that order, which would split it.", "The remaining notes are on the crystal's structure and ground state.", "r²SCAN can choose the wrong magnetic order, or give one to a crystal that really has none."], "caution": "Some of these results are doubtful; see the notes after them.", "structure": {"cell": {"a": 7.993, "b": 5.551, "c": 7.284, "beta": 93.92}, "sites": [["Ag", "2a", 0, 0, 0], ["Mn", "2c", 0, 0, 0.5], ["Se", "4i", 0.3682, 0, 0.7259], ["O", "4i", 0.2342, 0, 0.5383], ["O", "4i", 0.2853, 0, 0.9217], ["O", "8j", 0.0136, 0.2566, 0.2935]], "relaxed_in": "r²SCAN", "starting_structure": "a calculated one, made by putting other elements into a structure from the Materials Project or the Crystallography Open Database and relaxing it with the learned potential PET-OMat"}, "values": {"sites": {"Ag": {"Vzz_1e21_V_per_m2": -5.09, "asymmetry": 0.33}, "Mn": {"Vzz_1e21_V_per_m2": 5.48, "asymmetry": 0.13, "Vzz_axis": "towards a neighbouring O", "isotope": "55Mn", "quadrupole_coupling_size_MHz": 43.7, "highest_NQR_line_MHz": 13.1}, "Se": {"Vzz_1e21_V_per_m2": -5.92, "asymmetry": 0.99}, "O1": {"Vzz_1e21_V_per_m2": 17.0, "asymmetry": 0.45, "isotope": "17O", "quadrupole_coupling_size_MHz": 10.5, "highest_NQR_line_MHz": 3.05}, "O2": {"Vzz_1e21_V_per_m2": 18.7, "asymmetry": 0.19, "isotope": "17O", "quadrupole_coupling_size_MHz": 11.6, "highest_NQR_line_MHz": 3.44}, "O3": {"Vzz_1e21_V_per_m2": 17.4, "asymmetry": 0.23, "isotope": "17O", "quadrupole_coupling_size_MHz": 10.8, "highest_NQR_line_MHz": 3.2}}}, "ground_state": {"method": "r²SCAN", "program": "dft", "energy_above_hull_meV_per_atom": 67, "magnetic_order": "antiferromagnetic"}, "notes_on_the_results": {"notes": ["By Löwdin's projections, Mn's d orbitals hold 4.99 electrons, and dxy + dx²−y² − (dxz + dyz)/2 − dz² is +0.44, with z along the axis of Vzz. These counts move charge from anions to cations, so they compare only between sites with like neighbours, and to about 0.03 electron. A positive imbalance makes Vzz more positive, but uneven p orbitals, which aren't counted, often outweigh it.", "Where the asymmetry is near 1, Vzz's sign and axis say little.", "The remaining notes are on the crystal's structure and ground state.", "Without a U, the gap in r²SCAN of a compound with moments on an open d shell can be several times too narrow."]}, "run_times": {"this_property": ["r²SCAN single point with electric field gradients (24 atoms, 128 k-points, spin-polarised): 41 s on 16 vCPUs (AMD EPYC).", "r²SCAN single point (24 atoms, 128 k-points, spin-polarised): 51 s on 16 vCPUs (AMD EPYC).", "Together these used 25 vCPU-minutes."]}}